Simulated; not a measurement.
{"formula": "Au4InBi", "space_group": "Cmcm", "property": "orbital make-up of the electronic states", "method": {"name": "r²SCAN, with Löwdin's projections of the states", "program": "our DFT code", "known_error": "In our tests on 61 crystals, our DFT code and VASP agreed within 0.05 eV on a centre and 1 point on a share nine times in ten, but another choice of orbitals often changes a share by 10 to 60% of itself, and typically moves a centre by 0.1 eV, or by 0.3 for an early metal's d and 0.7 for a metal's p."}, "notes": ["Our DFT code projects the states on free atoms' orbitals, made orthogonal by Löwdin's method, and our own script averages over energy, so counts and shares are approximate.", "A shell's centre is the mean energy of the middle 80% of its filled states, over all its element's atoms, and its marks are the means around their 10% and 90% points. Its count includes its share of the bonds, so a formally empty shell has one too.", "Energies are from the Fermi level, and states are counted down to −12 eV, or −17 for In 5s, In 5p, Bi 6s and Bi 6p. A shell may have gaps between its marks, so its centre is a mean and needn't be a level. Weight in a distant band can pull a mark far out, and the centre too.", "Densities of states are of both spins, and are converged to about 5%, except beside narrow peaks and in dips. Those at the Fermi level are averaged over about 0.1 eV, so beside a steep edge they take in its tail.", "The rest of the states lies in shells that aren't named, such as most elements' outer s, or in no orbital, as between the atoms. Most metals' empty p shells aren't projected on, so their neighbours' counts and shares take in part of that weight.", "These states are calculated without spin–orbit coupling, which would split Au 5d, Bi 6p and In 5p."], "values": {"filled_shells": {"Au 5d": {"electrons_per_atom": 9.7, "centre_eV": -4.52, "lower_mark_eV": -6.1, "upper_mark_eV": -2.9}, "In 5s": {"electrons_per_atom": 1.4, "centre_eV": -5.41, "lower_mark_eV": -8.3, "upper_mark_eV": -0.9}, "In 5p": {"electrons_per_atom": 2.1, "centre_eV": -3.67, "lower_mark_eV": -7.7, "upper_mark_eV": -0.6}, "Bi 6s": {"electrons_per_atom": 1.9, "centre_eV": -10.99, "lower_mark_eV": -12.3, "upper_mark_eV": -3.7}, "Bi 6p": {"electrons_per_atom": 3.1, "centre_eV": -3.69, "lower_mark_eV": -6.9, "upper_mark_eV": -0.5}}, "states_at_the_fermi_level_per_eV_per_atom": 0.3, "mean_states_per_eV_per_atom_in_ranges_from_the_fermi_level": {"−1.5 to 0 eV": 0.35, "−0.3 to 0 eV": 0.34, "0 to 0.3 eV": 0.31, "0 to 1.5 eV": 0.34}, "shares_at_the_fermi_level_percent": {"Bi 6p": 28, "In 5p": 17, "Au 5d": 17, "In 5s": 7, "Bi 6s": 1, "the rest": 30}, "states_at_the_fermi_level_per_eV_per_atom_of_its_element": {"Au 5d": 0.075, "In 5s": 0.14, "In 5p": 0.31, "Bi 6s": 0.02, "Bi 6p": 0.5}}, "structure": {"cell": {"a": 3.917, "b": 18.657, "c": 6.934}, "sites": [["Au", "4a", 0, 0, 0], ["Au", "4c", 0, 0.4374, 0.25], ["Au", "8f", 0, 0.157, 0.5464], ["In", "4c", 0, 0.2596, 0.25], ["Bi", "4c", 0, 0.5957, 0.25]], "relaxed_in": "r²SCAN", "starting_structure": "a calculated one from the Alexandria database"}, "ground_state": {"method": "r²SCAN", "program": "our DFT code", "energy_above_hull_meV_per_atom": 62, "magnetic_order": "none"}, "notes_on_the_results": {"notes": ["Within 1.5 eV of the Fermi level the density of states, per eV and atom and averaged over about 0.1 eV, is highest (0.41) at −0.55 eV. Within 1.5 eV of the Fermi level it is lowest (0.30) at +0.10 eV."]}, "run_times": {"this_property": ["Our DFT code, r²SCAN single point with density of states (12 atoms, 405 k-points, 2,890-point k-mesh for the density of states): 2.0 min on 16 vCPUs (Intel Xeon)."]}}